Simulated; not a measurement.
{"formula": "CuFeS4", "space_group": "P2/m", "property": "orbital make-up of the electronic states", "method": {"name": "r²SCAN, with Löwdin's projections of the states", "program": "our DFT code", "known_error": "In our tests on 61 crystals, our DFT code and VASP agreed within 0.05 eV on a centre and 1 point on a share nine times in ten, but another choice of orbitals often changes a share by 10 to 60% of itself, and typically moves a centre by 0.1 eV, or by 0.3 for an early metal's d and 0.7 for a metal's p."}, "notes": ["Our DFT code projects the states on free atoms' orbitals, made orthogonal by Löwdin's method, and our own script averages over energy, so counts and shares are approximate.", "A shell's centre is the mean energy of the middle 80% of its filled states, over all its element's atoms, and its marks are the means around their 10% and 90% points. Its count includes its share of the bonds, so a formally empty shell has one too.", "Energies are from the Fermi level, and states are counted down to −12 eV, or −17 for S 3p. A shell may have gaps between its marks, so its centre is a mean and needn't be a level. Weight in a distant band can pull a mark far out, and the centre too.", "Densities of states are of both spins, and are converged to about 5%, except beside narrow peaks and in dips. Those at the Fermi level are averaged over about 0.1 eV, so beside a steep edge they take in its tail.", "The rest of the states lies in shells that aren't named, such as most elements' outer s, or in no orbital, as between the atoms. Most metals' empty p shells aren't projected on, so their neighbours' counts and shares take in part of that weight."], "caution": "The crystal's structure or ground state is in some doubt; see the notes after the results.", "structure": {"cell": {"a": 4.578, "b": 3.486, "c": 5.607, "beta": 90.16}, "sites": [["Cu", "1a", 0, 0, 0], ["Fe", "1h", 0.5, 0.5, 0.5], ["S", "2m", 0.1977, 0, 0.3987], ["S", "2n", 0.3305, 0.5, 0.8773]], "relaxed_in": "r²SCAN", "starting_structure": "a calculated one from the Open Quantum Materials Database"}, "values": {"filled_shells": {"Cu 3d": {"electrons_per_atom": 9.6, "centre_eV": -2.84, "lower_mark_eV": -4.6, "upper_mark_eV": -1.3}, "Fe 3d": {"electrons_per_atom": 6.8, "centre_eV": -1.94, "lower_mark_eV": -4.8, "upper_mark_eV": -0.7}, "S 3p": {"electrons_per_atom": 4.4, "centre_eV": -4.96, "lower_mark_eV": -8.3, "upper_mark_eV": -1.7}}, "states_at_the_fermi_level_per_eV_per_atom": 0.38, "mean_states_per_eV_per_atom_in_ranges_from_the_fermi_level": {"−1.5 to 0 eV": 0.63, "−0.3 to 0 eV": 0.45, "0 to 0.3 eV": 0.29, "0 to 1.5 eV": 0.36}, "shares_at_the_fermi_level_percent": {"S 3p": 43, "Fe 3d": 31, "Cu 3d": 21, "the rest": 5}, "states_at_the_fermi_level_per_eV_per_atom_of_its_element": {"Cu 3d": 0.47, "Fe 3d": 0.71, "S 3p": 0.24}}, "ground_state": {"method": "r²SCAN", "program": "our DFT code", "energy_above_hull_meV_per_atom": 60, "magnetic_order": "ferromagnetic", "kind_of_order_is_decided_in_this_method": false}, "notes_on_the_results": {"notes": ["Within 1.5 eV of the Fermi level the density of states, per eV and atom and averaged over about 0.1 eV, is highest (1.11) at −1.10 eV. It stays above half of that from −2.12 to −0.68 eV, which reaches beyond those 1.5 eV. Within 1.5 eV of the Fermi level it is lowest (0.085) at +0.60 eV.", "The remaining notes are on the crystal's structure and ground state.", "The magnetic order is undecided, since the lowest states are too close to rank with confidence. DFT often gives a metal weak moments that the real one lacks, so this one's may not be real."]}, "run_times": {"this_property": ["Our DFT code, r²SCAN single point with density of states (6 atoms, 560 k-points, 3,192-point k-mesh for the density of states, spin-polarised): 57 s on 16 vCPUs (Intel Xeon)."]}}